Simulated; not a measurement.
{"formula": "C14H16N4O3", "space_group": "P-1", "property": "electric field gradients and quadrupole couplings", "method": {"name": "r²SCAN+rVV10", "program": "dft", "known_error": "In our tests on 74 crystals, 83 quadrupole couplings of various elements lay typically 10% from the measured ones, and within 25% four times in five, though small ones can be far off."}, "notes": ["The gradients are for atoms at rest. Vzz is the tensor's principal value of largest size. A coupling is the size of eQVzz/h, for the isotope's tabulated quadrupole moment Q (Stone, IAEA, INDC(NDS)-0833, 2021). A site's number counts its element's sites in the structure's order.", "Our tests had no ²H, and no ¹⁴N in a molecule. Where water or a CH₃, NH₃ or NH₄ group turns, a measured coupling is an average, and can be far smaller.", "The remaining notes are on the crystal's structure and ground state.", "In a crystal of molecules, the gap in r²SCAN+rVV10 was typically 35 to 45% narrower than by G₀W₀ in our tests."], "caution": "Some of these results are doubtful; see the notes after them.", "structure": {"cell": {"a": 6.795, "b": 9.956, "c": 10.382, "alpha": 104.43, "beta": 113.84, "gamma": 88.8}, "sites": [["C", "2i", 0.0024, 0.1569, 0.1861], ["C", "2i", 0.1151, 0.7292, 0.2132], ["C", "2i", 0.1602, 0.629, 0.303], ["C", "2i", 0.1597, 0.4904, 0.2394], ["C", "2i", 0.2103, 0.6758, 0.4566], ["C", "2i", 0.2116, 0.2458, 0.2373], ["C", "2i", 0.2461, 0.427, 0.4599], ["C", "2i", 0.2511, 0.5681, 0.5313], ["C", "2i", 0.3052, 0.5954, 0.6816], ["C", "2i", 0.3304, 0.3655, 0.6708], ["C", "2i", 0.358, 0.1184, 0.6726], ["C", "2i", 0.4089, 0.1519, 0.9211], ["C", "2i", 0.4286, 0.2965, 0.8999], ["C", "2i", 0.4649, 0.0568, 0.8025], ["H", "2i", 0.0337, 0.8486, 0.7219], ["H", "2i", 0.0188, 0.0512, 0.1315], ["H", "2i", 0.129, 0.8017, 0.8919], ["H", "2i", 0.1221, 0.454, 0.1238], ["H", "2i", 0.1671, 0.8627, 0.3922], ["H", "2i", 0.2456, 0.2509, 0.1446], ["H", "2i", 0.1893, 0.0765, 0.6074], ["H", "2i", 0.2432, 0.1248, 0.9029], ["H", "2i", 0.3464, 0.2052, 0.3136], ["H", "2i", 0.3157, 0.7025, 0.7435], ["H", "2i", 0.3237, 0.3685, 0.9322], ["H", "2i", 0.3602, 0.9365, 0.1639], ["H", "2i", 0.4058, 0.6542, 0.041], ["H", "2i", 0.4052, 0.9483, 0.7743], ["H", "2i", 0.4404, 0.1027, 0.5997], ["H", "2i", 0.4841, 0.8541, 0.9695], ["O", "2i", 0.0684, 0.6964, 0.0821], ["O", "2i", 0.1285, 0.8615, 0.2858], ["O", "2i", 0.2186, 0.8023, 0.5214], ["N", "2i", 0.2031, 0.3914, 0.3127], ["N", "2i", 0.2833, 0.3262, 0.5267], ["N", "2i", 0.346, 0.4993, 0.7527], ["N", "2i", 0.3675, 0.2671, 0.7419]], "relaxed_in": "r²SCAN+rVV10", "starting_structure": "a measured one from the Crystallography Open Database"}, "values": {"sites": {"C1": {"Vzz_1e21_V_per_m2": 1.03, "asymmetry": 0.12}, "C2": {"Vzz_1e21_V_per_m2": 3.25, "asymmetry": 0.82}, "C3": {"Vzz_1e21_V_per_m2": 0.64, "asymmetry": 0.95}, "C4": {"Vzz_1e21_V_per_m2": -3.9, "asymmetry": 0.9}, "C5": {"Vzz_1e21_V_per_m2": 3.87, "asymmetry": 0.42}, "C6": {"Vzz_1e21_V_per_m2": 4.07, "asymmetry": 0.22}, "C7": {"Vzz_1e21_V_per_m2": -2.51, "asymmetry": 0.83}, "C8": {"Vzz_1e21_V_per_m2": 0.92, "asymmetry": 0.59}, "C9": {"Vzz_1e21_V_per_m2": 4.09, "asymmetry": 0.33}, "C10": {"Vzz_1e21_V_per_m2": 1.97, "asymmetry": 0.16}, "C11": {"Vzz_1e21_V_per_m2": 3.37, "asymmetry": 0.13}, "C12": {"Vzz_1e21_V_per_m2": 0.76, "asymmetry": 0.99}, "C13": {"Vzz_1e21_V_per_m2": 3.54, "asymmetry": 0.16}, "C14": {"Vzz_1e21_V_per_m2": 0.93, "asymmetry": 0.87}, "H1": {"Vzz_1e21_V_per_m2": 2.74, "asymmetry": 0.02, "isotope": "2H", "quadrupole_coupling_size_MHz": 0.189, "highest_NQR_line_MHz": 0.143}, "H2": {"Vzz_1e21_V_per_m2": 2.81, "asymmetry": 0.05, "isotope": "2H", "quadrupole_coupling_size_MHz": 0.194, "highest_NQR_line_MHz": 0.148}, "H3": {"Vzz_1e21_V_per_m2": 2.79, "asymmetry": 0.03, "isotope": "2H", "quadrupole_coupling_size_MHz": 0.193, "highest_NQR_line_MHz": 0.146}, "H4": {"Vzz_1e21_V_per_m2": 2.61, "asymmetry": 0.07, "isotope": "2H", "quadrupole_coupling_size_MHz": 0.181, "highest_NQR_line_MHz": 0.139}, "H5": {"Vzz_1e21_V_per_m2": 1.92, "asymmetry": 0.26, "isotope": "2H", "quadrupole_coupling_size_MHz": 0.133, "highest_NQR_line_MHz": 0.108}, "H6": {"Vzz_1e21_V_per_m2": 2.7, "asymmetry": 0.1, "isotope": "2H", "quadrupole_coupling_size_MHz": 0.187, "highest_NQR_line_MHz": 0.145}, "H7": {"Vzz_1e21_V_per_m2": 2.7, "asymmetry": 0.05, "isotope": "2H", "quadrupole_coupling_size_MHz": 0.186, "highest_NQR_line_MHz": 0.142}, "H8": {"Vzz_1e21_V_per_m2": 2.72, "asymmetry": 0.01, "isotope": "2H", "quadrupole_coupling_size_MHz": 0.188, "highest_NQR_line_MHz": 0.142}, "H9": {"Vzz_1e21_V_per_m2": 2.68, "asymmetry": 0.08, "isotope": "2H", "quadrupole_coupling_size_MHz": 0.185, "highest_NQR_line_MHz": 0.143}, "H10": {"Vzz_1e21_V_per_m2": 2.79, "asymmetry": 0.03, "isotope": "2H", "quadrupole_coupling_size_MHz": 0.193, "highest_NQR_line_MHz": 0.146}, "H11": {"Vzz_1e21_V_per_m2": 2.75, "asymmetry": 0.06, "isotope": "2H", "quadrupole_coupling_size_MHz": 0.19, "highest_NQR_line_MHz": 0.145}, "H12": {"Vzz_1e21_V_per_m2": 2.72, "asymmetry": 0.01, "isotope": "2H", "quadrupole_coupling_size_MHz": 0.188, "highest_NQR_line_MHz": 0.141}, "H13": {"Vzz_1e21_V_per_m2": 2.64, "asymmetry": 0.06, "isotope": "2H", "quadrupole_coupling_size_MHz": 0.183, "highest_NQR_line_MHz": 0.14}, "H14": {"Vzz_1e21_V_per_m2": 2.84, "asymmetry": 0.0, "isotope": "2H", "quadrupole_coupling_size_MHz": 0.196, "highest_NQR_line_MHz": 0.147}, "H15": {"Vzz_1e21_V_per_m2": 2.75, "asymmetry": 0.06, "isotope": "2H", "quadrupole_coupling_size_MHz": 0.19, "highest_NQR_line_MHz": 0.145}, "H16": {"Vzz_1e21_V_per_m2": 2.85, "asymmetry": 0.01, "isotope": "2H", "quadrupole_coupling_size_MHz": 0.197, "highest_NQR_line_MHz": 0.148}, "O1": {"Vzz_1e21_V_per_m2": -13.9, "asymmetry": 0.2, "isotope": "17O", "quadrupole_coupling_size_MHz": 8.63, "highest_NQR_line_MHz": 2.57}, "O2": {"Vzz_1e21_V_per_m2": 11.8, "asymmetry": 0.18, "isotope": "17O", "quadrupole_coupling_size_MHz": 7.3, "highest_NQR_line_MHz": 2.18}, "O3": {"Vzz_1e21_V_per_m2": -12.7, "asymmetry": 0.59, "isotope": "17O", "quadrupole_coupling_size_MHz": 7.84, "highest_NQR_line_MHz": 2.22}, "N1": {"Vzz_1e21_V_per_m2": -5.39, "asymmetry": 0.11, "Vzz_axis": "at 89° to its shortest bond (to C)", "isotope": "14N", "quadrupole_coupling_size_MHz": 2.67, "highest_NQR_line_MHz": 2.08}, "N2": {"Vzz_1e21_V_per_m2": -7.73, "asymmetry": 0.37, "Vzz_axis": "at 57° to its shortest bond (to C)", "isotope": "14N", "quadrupole_coupling_size_MHz": 3.82, "highest_NQR_line_MHz": 3.22}, "N3": {"Vzz_1e21_V_per_m2": -8.85, "asymmetry": 0.03, "Vzz_axis": "at 53° to its shortest bond (to C)", "isotope": "14N", "quadrupole_coupling_size_MHz": 4.38, "highest_NQR_line_MHz": 3.31}, "N4": {"Vzz_1e21_V_per_m2": -7.74, "asymmetry": 0.02, "Vzz_axis": "at 89° to its shortest bond (to C)", "isotope": "14N", "quadrupole_coupling_size_MHz": 3.82, "highest_NQR_line_MHz": 2.88}}}, "ground_state": {"method": "r²SCAN+rVV10", "program": "dft", "energy_above_hull_meV_per_atom": 162, "magnetic_order": "none"}, "notes_on_the_results": {"notes": ["By Löwdin's projections, N2's p orbital along the axis of Vzz holds 1.59 electrons, and the two across it 1.20 each on average; N3's p orbital along the axis of Vzz holds 1.60 electrons, and the two across it 1.17 each on average; N4's p orbital along the axis of Vzz holds 1.55 electrons, and the two across it 1.18 each on average. These counts move charge from anions to cations, so they compare only between sites with like neighbours, and to about 0.03 electron. In our tests such counts followed large changes of a gradient, but not always those of about 10%.", "Where the asymmetry is near 1, Vzz's sign and axis say little.", "The remaining notes are on the crystal's structure and ground state.", "Its volume ends 8% smaller than in the measured structure from which it began. The calculation leaves out thermal and zero-point expansion."]}, "run_times": {"this_property": ["r²SCAN+rVV10 single point with electric field gradients (74 atoms, 72 k-points): 32 s on 16 vCPUs (Intel Xeon).", "r²SCAN+rVV10 single point (74 atoms, 72 k-points): 83 s on 16 vCPUs (Intel Xeon).", "Together these used 31 vCPU-minutes."]}}